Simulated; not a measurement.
{"formula": "Pa(HPO3)2", "space_group": "P-3m1", "property": "magnetic ground state among collinear orders", "method": {"name": "r²SCAN+rVV10", "program": "dft", "known_error": "On compounds of Ce, Yb and the actinides in our tests, it told rightly whether a magnet has a net moment or is an antiferromagnet in 29 of 41, and gave moments to 30 of 43 that have no magnetic order. Its competing phases and elements may have used any of our builds. Put on one zero, their energies agreed within 0.13 meV per atom in nine of ten, but about one magnetic run in fifty ended in another state."}, "notes": ["The moments are spins alone, and a site's is that within a sphere whose radius is about 0.4 of its atom's shortest bond.", "The values with spin–orbit coupling rest on a further run, with no atom moved and the spins started along c. All the others leave it out.", "Few compounds of Pa have been made, so a missing competing phase is likelier than usual.", "A partly filled 5f shell has several states in r²SCAN, and a calculation can end in one that is up to 0.1 eV per atom above the lowest, with another gap and another ranking of the magnetic orders.", "The moments on protactinium are the spins alone, without the orbital moment, which opposes the spin and is usually as large or larger. The real moments on protactinium, and their order, may be quite different, or they may vanish.", "r²SCAN puts the filled 5f levels of protactinium too high and the empty ones too low, so the real gap may be much wider than r²SCAN's, as it was by 1.5 to 2 eV in our tests of three dioxides.", "With spin–orbit coupling a gap in r²SCAN+rVV10 is usually too narrow, so it needn't be nearer the real one than the gap without."], "caution": "Some of these results are doubtful; see the notes after them.", "structure": {"cell": {"a": 5.782, "c": 5.202}, "sites": [["Pa", "1a", 0, 0, 0], ["H", "2d", "1/3", "2/3", 0.4037], ["P", "2d", "1/3", "2/3", 0.6725], ["O", "6i", 0.1878, 0.8122, 0.7591]], "relaxed_in": "r²SCAN+rVV10", "starting_structure": "a calculated one, made by putting other elements into a structure from the Materials Project or the Crystallography Open Database and relaxing it with the learned potential PET-OMat"}, "values": {"magnetic_order": "ferromagnetic", "kind_of_order_is_decided_in_this_method": false, "net_moment_μB_per_formula_unit": 1.0, "magnetisation_T": 0.077, "site_moments_μB": {"Pa": 0.8}, "with_spin_orbit": {"sizes_of_spin_moments_μB": {"Pa": 0.75}, "net_spin_moment_μB_per_formula_unit": 0.94}, "without_it_on_the_same_k_points": {"sizes_of_spin_moments_μB": {"Pa": 0.8}, "net_spin_moment_μB_per_formula_unit": 1.0}, "list_of_orders": [{"order": "spins opposed in all of the Pa–Pa pairs at 5.20 Å and 2/3 at 5.78 Å", "energy_meV_per_magnetic_atom": -0.1}, {"order": "spins opposed in none of the Pa–Pa pairs at 5.20 Å and 2/3 at 5.78 Å", "energy_meV_per_magnetic_atom": 0.0}, {"order": "spins opposed in all of the Pa–Pa pairs at 5.20 Å and none at 5.78 Å", "energy_meV_per_magnetic_atom": 0.0}, {"order": "parallel spins", "energy_meV_per_magnetic_atom": 0}]}, "ground_state": {"method": "r²SCAN+rVV10", "program": "dft", "energy_above_hull_meV_per_atom": 0}, "notes_on_the_results": {"notes": ["By their coarse meshes of k-points, the list's energies can be several meV off.", "The lowest orders that were compared lie within 1 meV per magnetic atom of each other, so in this method the crystal would order only below about 10 K, if at all, unless other pairs of spins couple more strongly.", "The magnetic order is undecided, since the lowest states are too close to rank with confidence. One of them has opposed spins and no net moment, and the values are for another.", "No state is clearly lower than this one, of those found from nine collinear starts. The list's distances and energies, per Pa, are from rougher runs with fewer k-points, on the structure relaxed from parallel spins. With the full k-points, and relaxed only where that promised a gain, the best other state lies 0.1 meV per Pa lower. That is so slight that parallel spins are shown by convention. The gap depends on the order: in r²SCAN+rVV10 and on the same k-points, another state, with opposed spins and no net moment, has a gap that is 0.09 eV wider. The list leaves out the state without moments, which lies at +593."]}}